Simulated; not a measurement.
{"formula": "Ca5MnCl12", "space_group": "C2/m", "property": "orbital make-up of the electronic states", "method": {"name": "r²SCAN+U+rVV10 (U = 1.7 eV on Mn), with Löwdin's projections of the states", "program": "our DFT code", "known_error": "In our tests on eleven compounds of Cr to Ni, VASP's U, which acts on other orbitals than our DFT code's, gave the d states 1 to 9 points more of the valence edge, in one made the lowest empty state another band's, and moved the d states' centre up by up to 0.4 eV and the anion's p down by up to 0.6 in the five where those were compared, while another choice of orbitals often changes a share by 10 to 60% of itself."}, "notes": ["Our DFT code projects the states on free atoms' orbitals, made orthogonal by Löwdin's method, and our own script averages over energy, so counts and shares are approximate.", "A shell's centre is the mean energy of the middle 80% of its filled states, over all its element's atoms, and its marks are the means around their 10% and 90% points. Its count includes its share of the bonds, so a formally empty shell has one too.", "Energies are from the valence-band top, and states are counted down to −12 eV, or −17 for Cl 3p. A shell may have gaps between its marks, so its centre is a mean and needn't be a level. Weight in a distant band can pull a mark far out, and the centre too.", "The U lowers the filled states of the shell that it acts on and raises the empty ones, so these figures depend on its size.", "The shares of the highest filled and the lowest empty state are means over any states that are degenerate with them. Those within 0.3 eV can differ, since a flatter band nearby can outweigh that state.", "The rest of the states lies in shells that aren't named, such as most elements' outer s, or in no orbital, as between the atoms. Most metals' empty p shells aren't projected on, so their neighbours' counts and shares take in part of that weight.", "The empty d shell of Ca is projected on for the shares, and not for the counts.", "The d shell of Ca is wide enough to take in part of the neighbours' states, so its weight in the filled states can be too high.", "The remaining notes are on the crystal's structure and ground state.", "In our tests on five chlorides and bromides, the gap in r²SCAN with a U was up to 1.5 eV too narrow.", "r²SCAN+U+rVV10 can choose the wrong magnetic order, or give one to a crystal that really has none."], "caution": "The crystal's structure or ground state is in some doubt; see the notes after the results.", "values": {"filled_shells": {"Mn 3d": {"electrons_per_atom": 5.2, "centre_eV": -2.52, "lower_mark_eV": -3.5, "upper_mark_eV": -0.4}, "Cl 3p": {"electrons_per_atom": 5.7, "centre_eV": -1.93, "lower_mark_eV": -2.9, "upper_mark_eV": -1.1}}, "shares_within_0.3_eV_of_the_valence_band_top_percent": {"Cl 3p": 65, "Mn 3d": 32, "Ca 3d": 1, "the rest": 1}, "shares_within_0.3_eV_of_the_conduction_band_bottom_percent": {"Mn 3d": 82, "Ca 3d": 9, "Cl 3p": 2, "the rest": 6}, "shares_of_the_highest_filled_state_percent": {"Cl 3p": 66, "Mn 3d": 32, "Ca 3d": 1, "the rest": 1}, "shares_of_the_lowest_empty_state_percent": {"Mn 3d": 64, "Ca 3d": 25, "Cl 3p": 3, "the rest": 9}, "other_spins_edge_below_the_valence_band_top_eV": 0.59, "other_spins_edge_above_the_conduction_band_bottom_eV": 0.25, "top_and_bottom_have_opposite_spins": true}, "structure": {"cell": {"a": 6.953, "b": 12.043, "c": 11.685, "beta": 101.45}, "sites": [["Ca", "2a", 0, 0, 0], ["Ca", "4g", 0, 0.3334, 0], ["Ca", "4h", 0, 0.1667, 0.5], ["Mn", "2d", 0, 0.5, 0.5], ["Cl", "4i", 0.2255, 0, 0.6193], ["Cl", "4i", 0.3742, 0, 0.1237], ["Cl", "8j", 0.197, 0.3428, 0.6192], ["Cl", "8j", 0.1246, 0.1669, 0.8743]], "relaxed_in": "r²SCAN+U+rVV10 (U = 1.7 eV on Mn)", "starting_structure": "a calculated one from the Alexandria database"}, "ground_state": {"method": "r²SCAN+U+rVV10", "program": "our DFT code", "energy_above_hull_meV_per_atom": 33, "magnetic_order": "ferromagnetic", "kind_of_order_is_decided_in_this_method": false}, "notes_on_the_results": {"notes": ["The remaining notes are on the crystal's structure and ground state.", "The magnetic order is undecided, since the lowest states are too close to rank with confidence."]}, "run_times": {"this_property": ["Our DFT code, r²SCAN+U+rVV10 single point with density of states, 2 runs (18 atoms, 75 k-points, 500-point k-mesh for the density of states, spin-polarised): 64 s to 2.8 min each on 16 vCPUs.", "Of these, the runs added for the analysis of the shells (methods run: r²SCAN+U+rVV10) used 17 vCPU-minutes.", "Of these, the runs added for the analysis of the band edges (methods run: r²SCAN+U+rVV10) used 44 vCPU-minutes.", "A calculation may also rest on runs that weren't added for it."]}}